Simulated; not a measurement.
{"formula": "Ge3N4", "space_group": "I-43d", "property": "piezoelectric response", "method": {"name": "r²SCAN, from the Berry phases and stresses of strained cells, the Born charges and the vibrations at Γ, at 0 K", "program": "dft", "known_error": "In our tests of r²SCAN on three crystals like wurtzite, d₃₃ was 2 to 20% from the measured one, and a soft crystal's coefficients, or those whose electrons' and atoms' parts largely cancel, can be much further off."}, "notes": ["The coefficients are the independent ones of one domain, in Voigt's notation, with x along a and y in the plane of a and b. e is for a held strain, and d for a free crystal. Both change sign in the inverted crystal.", "The remaining notes are on the crystal's structure and ground state.", "A real form can lie above another if it is made at high pressure or temperature. DFT can also misrank two forms, as r²SCAN puts rutile above anatase, and hcp Co above bcc.", "The gap in r²SCAN is typically 20 to 30% too narrow, by our tests."], "caution": "The crystal's structure or ground state is in some doubt; see the notes after the results.", "values": {"largest_longitudinal_e_C_per_m2": 0.28, "largest_longitudinal_d_pC_per_N": 0.9, "largest_shear_d_pC_per_N": 1.5, "size_of_hydrostatic_d_pC_per_N": 0.0, "largest_longitudinal_g_mV_m_per_N": 8.7, "largest_thickness_coupling_k2_percent": 0.2, "largest_shear_thickness_coupling_k2_percent": 0.4, "largest_clamped_film_e31f_C_per_m2": 0.24, "largest_harvesting_figure_GPa": 0.6, "e_C_per_m2": {"e14": -0.24}, "d_pC_per_N": {"d14": -1.5}, "elastic_constants_GPa": {"C11": 292, "C12": 164, "C44": 163}}, "structure": {"cell": {"a": 6.806}, "sites": [["Ge", "12a", 0.375, 0, 0.25], ["N", "16c", 0.2227, 0.2227, 0.2227]], "relaxed_in": "r²SCAN", "starting_structure": "a calculated one from the Alexandria database"}, "ground_state": {"method": "r²SCAN", "program": "dft", "energy_above_hull_meV_per_atom": 58, "magnetic_order": "none"}, "notes_on_the_results": {"notes": ["The longitudinal e is largest in size along [111], at −0.28 C/m². Of that, −0.32 comes from the electrons with the atoms held, and +0.04 from the atoms' shifts.", "A plate's most nearly longitudinal thickness vibration has a coupling k² of up to 0.2%, with the plate's normal along [111]. Along it, the static permittivity with the cell held is 11.1, and the stiffness against stretching is 424 GPa. A shear thickness vibration's k² is up to 0.4%, with the normal along [110]. Its motion is along (x, y, z) = (0.00, 0.00, 1.00), with an e of 0.24 C/m² in size and a stiffness at zero field of 163 GPa. The static permittivity along that normal is 11.1.", "In a film that its substrate holds in the plane, the transverse coefficient e₃₁,f, which is the charge on its faces for a stretch in the plane, is up to 0.24 C/m² in size, with the film's normal along [001]. With that normal, e₃₁,f is −0.24 C/m² for a stretch along (x, y, z) = (0.71, 0.71, 0.00), against +0.24 for one across that. Of the −0.24, −0.28 comes from the electrons with the atoms held, and +0.04 from the atoms' shifts. The harvesting figure e₃₁,f²/ε is up to 0.60 GPa, with the normal along [001], where the film's relative permittivity is 11.1.", "In size, the largest longitudinal d is 0.9 pC/N, along [111]. The largest voltage coefficient g of a plate with electrodes on its faces, which is d over the free crystal's permittivity, both along its normal, is 8.7 mV m/N, along [111]. The largest shear coefficient of any cut is 1.5 pC/N in size, with the field along [001], and the shear in the plane normal to the field. The crystal isn't polar, so an equal pressure on all sides gives no polarisation.", "The remaining notes are on the crystal's structure and ground state.", "The crystal lies 58 meV per atom above another structure of this formula, one from the Materials Project in space group P31c."]}, "run_times": {"this_property": ["r²SCAN DFPT Γ-point phonons, permittivity and Born charges with their ground state (14 atoms, 5×5×5 k-mesh, further k-points of its own for the field's response): 24 s on 16 vCPUs (AMD EPYC).", "r²SCAN single point with Berry-phase polarisation, 3 runs (14 atoms, 5×5×5 k-mesh): 11 to 18 s each on 4 vCPUs, summing to 41 s.", "Together these used 9.1 vCPU-minutes."]}}